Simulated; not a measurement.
{"formula": "RbLuZnSe3", "space_group": "Cmcm", "property": "orbital make-up of the electronic states", "method": {"name": "r²SCAN+rVV10, with Löwdin's projections of the states", "program": "our DFT code", "known_error": "In our tests on 61 crystals, our DFT code and VASP agreed within 0.05 eV on a centre and 1 point on a share nine times in ten, but another choice of orbitals often changes a share by 10 to 60% of itself, and typically moves a centre by 0.1 eV, or by 0.3 for an early metal's d and 0.7 for a metal's p."}, "notes": ["Our DFT code projects the states on free atoms' orbitals, made orthogonal by Löwdin's method, and our own script averages over energy, so counts and shares are approximate.", "A shell's centre is the mean energy of the middle 80% of its filled states, over all its element's atoms, and its marks are the means around their 10% and 90% points. Its count includes its share of the bonds, so a formally empty shell has one too.", "In our tests against measurement (in arXiv:1505.05245 and arXiv:2007.11150), r²SCAN put the d states of Zn and Cd 1.6 to 3.2 eV too high.", "Energies are from the valence-band top, and states are counted down to −12 eV, or −17 for Rb 4p, Lu 5d, Zn 3d and Se 4p. A shell may have gaps between its marks, so its centre is a mean and needn't be a level. Weight in a distant band can pull a mark far out, and the centre too.", "The shares of the highest filled and the lowest empty state are means over any states that are degenerate with them. Those within 0.3 eV can differ, since a flatter band nearby can outweigh that state.", "The rest of the states lies in shells that aren't named, such as most elements' outer s, or in no orbital, as between the atoms. Most metals' empty p shells aren't projected on, so their neighbours' counts and shares take in part of that weight.", "The d shell of Lu is wide enough to take in part of the neighbours' states, so its weight in the filled states can be too high.", "r²SCAN puts Lu's filled 4f levels too high, so their centre is too shallow.", "These states are calculated without spin–orbit coupling, which would split Lu 4f, Rb 4p and Se 4p.", "The remaining notes are on the crystal's structure and ground state.", "The gap in r²SCAN+rVV10 is typically 20 to 30% too narrow, by our tests."], "structure": {"cell": {"a": 4.053, "b": 15.032, "c": 10.696}, "sites": [["Rb", "4c", 0, 0.2561, 0.25], ["Lu", "4a", 0, 0, 0], ["Zn", "4c", 0, 0.54, 0.25], ["Se", "4c", 0, 0.9402, 0.25], ["Se", "8f", 0, 0.3768, 0.5565]], "relaxed_in": "r²SCAN+rVV10", "starting_structure": "a calculated one, made by putting other elements into a structure from the Materials Project or the Crystallography Open Database and relaxing it with the learned potential PET-OMat"}, "values": {"filled_shells": {"Rb 4p": {"electrons_per_atom": 6.0, "centre_eV": -10.56, "lower_mark_eV": -10.7, "upper_mark_eV": -10.5}, "Lu 5d": {"electrons_per_atom": 2.0, "centre_eV": null, "lower_mark_eV": null, "upper_mark_eV": -1.3}, "Lu 4f": {"electrons_per_atom": 14.0, "centre_eV": -4.29, "lower_mark_eV": -4.4, "upper_mark_eV": -4.2}, "Zn 3d": {"electrons_per_atom": 10.0, "centre_eV": -6.56, "lower_mark_eV": -6.7, "upper_mark_eV": -6.3}, "Se 4p": {"electrons_per_atom": 4.9, "centre_eV": -1.98, "lower_mark_eV": -4.1, "upper_mark_eV": -0.7}}, "shares_within_0.3_eV_of_the_valence_band_top_percent": {"Se 4p": 94, "Zn 3d": 2, "Lu 5d": 2, "Lu 4f": 1, "the rest": 2}, "shares_within_0.3_eV_of_the_conduction_band_bottom_percent": {"Lu 5d": 61, "Se 4p": 10, "the rest": 29}, "shares_of_the_highest_filled_state_percent": {"Se 4p": 96, "Zn 3d": 2, "Lu 4f": 1, "the rest": 1}, "shares_of_the_lowest_empty_state_percent": {"Lu 5d": 67, "Se 4p": 6, "the rest": 27}}, "ground_state": {"method": "r²SCAN+rVV10", "program": "our DFT code", "energy_above_hull_meV_per_atom": 0, "magnetic_order": "none"}, "notes_on_the_results": {"notes": ["Part of Lu 5d lies far down, among the s bands, which pull its lower mark down to −12.2 eV, and can pull its centre too, which comes out at −3.64 eV, so neither is given as a value.", "The highest energy at which Rb 4p holds most of the states is −10.44 eV, and the next band begins 3.70 eV above that."]}, "run_times": {"this_property": ["Our DFT code, r²SCAN+rVV10 single point with density of states (12 atoms, 147 k-points, 1,176-point k-mesh for the density of states): 45 s on 16 vCPUs (Intel Xeon)."]}}